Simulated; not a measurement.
{"formula": "LaMg2Zn2Sn2", "space_group": "R-3m", "property": "Mössbauer parameters", "of": {"nucleus": "119Sn"}, "method": {"name": "r²SCAN", "program": "dft", "known_error": "In our tests its isomer shifts missed 27 measured ones by 0.12 mm/s on average, and its splittings were typically a quarter off, and too large for tin(II)."}, "notes": ["The parameters are for atoms at rest. Velocities are for the γ ray of 23.87 keV. The splitting has the sign of eQVzz, for the excited level's tabulated quadrupole moment Q of −132 mb (Stone, IAEA, INDC(NDS)-0833, 2021).", "The isomer shift is against CaSnO₃ or SnO₂, from the density at the nucleus by a straight line that is fitted to the measured shifts of 27 sites. How well it ranks similar crystals hasn't been tested.", "Spin–orbit coupling is left out, which can move the gradients at and beside Sn. In our tests it moved some heavy elements' by next to nothing, and Bi's in Bi₂Se₃ by over half."], "structure": {"cell": {"a": 4.704, "c": 25.069}, "sites": [["La", "3a", 0, 0, 0], ["Mg", "6c", 0, 0, 0.1381], ["Zn", "6c", 0, 0, 0.447], ["Sn", "6c", 0, 0, 0.2553]], "relaxed_in": "r²SCAN", "starting_structure": "a calculated one from the Alexandria database"}, "values": {"sites": {"Sn": {"isomer_shift_mm_per_s": 1.93, "quadrupole_splitting_mm_per_s": 0.62, "Vzz_1e21_V_per_m2": -7.48, "asymmetry": 0, "Vzz_axis": "along c (towards a neighbouring Mg)"}}}, "ground_state": {"method": "r²SCAN", "program": "dft", "energy_above_hull_meV_per_atom": 119, "magnetic_order": "none"}, "notes_on_the_results": {"notes": ["By Löwdin's projections, Sn's valence shell holds 1.58 s and 3.78 p electrons, of which the p orbital along the axis of Vzz holds 1.29 electrons, and the two across it 1.25 each on average. These counts move charge from anions to cations, so they compare only between sites with like neighbours, and to about 0.03 electron. In our tests an imbalance of under 0.2 electron followed the gradient poorly. In a few test crystals an s electron was worth about +3.6 mm/s of shift, and a p electron −0.4."]}, "run_times": {"this_property": ["r²SCAN single point with electric field gradients (7 atoms, 2,916 k-points): 8 s on 16 vCPUs (AMD EPYC).", "r²SCAN single point with electric field gradients (7 atoms, 1,323 k-points): 41 s on 4 vCPUs (Intel Xeon).", "r²SCAN single point (7 atoms, 578 k-points): 35 s on 4 vCPUs (Intel Xeon).", "Together these used 7.2 vCPU-minutes."]}}